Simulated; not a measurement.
{"formula": "Ce7Ni3", "space_group": "P6_3mc", "property": "a calculation that gave no result", "of": "relaxed structure and ground state", "method": {"name": "MS2", "program": "VASP 6.6.1", "in_general": "The crystal is relaxed with density functional theory in VASP, a plane-wave PAW code, using MS2, a meta-GGA functional, with spin. DFT starts from a learned potential's guess (PET-MAD or PET-OMat) where that lies near the starting structure, and from the starting structure too where the guess goes far. A few collinear magnetic orders are tried wherever a moment survives, and the relaxation keeps the starting symmetry unless such an order lowers it. All this is at 0 K, for perfectly ordered crystals, without zero-point energy, spin–orbit coupling, a Hubbard U or long-range dispersion forces. VASP gives the energies, forces and stresses, and our own optimiser moves the atoms and the cell, with the stress corrected for the finite cutoff. In our tests, runs on one structure settled in states up to 0.17 eV per atom apart, and volumes were up to 8% too small."}, "notes": ["Its times may leave out other runs that it had begun."], "structure": {"relaxed_in": null, "starting_structure": "a measured one from the Crystallography Open Database", "before_relaxation": {"space_group": "P6_3mc", "cell": {"a": 9.92, "c": 6.33}, "sites": [["Ce", "2b", "1/3", "2/3", 0], ["Ce", "6c", 0.125, 0.875, 0.2112], ["Ce", "6c", 0.4609, 0.5391, 0.5123], ["Ni", "6c", 0.1882, 0.8118, 0.7608]]}}, "notes_on_the_results": {"notes": ["It was stopped before it finished."]}, "run_times": {"this_calculation": ["VASP, MS2 single point (20 atoms, 12 k-points, spin-polarised, light settings): 2.3 h on 4 vCPUs (AMD EPYC).", "The learned potential PET-OMat, finite-difference Hessian to precondition DFT's relaxation (20 atoms): 8 s on 4 vCPUs (AMD EPYC).", "VASP, MS2 relaxation, unfinished (20 atoms, 80 k-points, spin-polarised): 10 h on 32 vCPUs (AMD EPYC).", "VASP, MS2 single point, with its SCF unconverged (20 atoms, 12 k-points, spin-polarised, light settings): 5.7 h on 4 vCPUs (AMD EPYC).", "VASP, check of an input that wasn't run, unfinished: 2 s on 4 vCPUs (AMD EPYC).", "VASP, MS2 single point, unfinished (20 atoms, 12 k-points, spin-polarised, light settings): 6.0 h on 4 vCPUs (AMD EPYC).", "Together these used 376 vCPU-hours."]}}